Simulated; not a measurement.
{"material": "amorphous La₀.₈Be₀.₂O₁.₄ on 4H-SiC", "family": "amorphous insulators on GaN and silicon carbide", "design": {"channel": "4H-SiC", "host": "La", "guest": "Be", "share": 0.2, "nitrogen": 0}, "what": "one periodic stack of amorphous La₀.₈Be₀.₂O₁.₄ and 4H-SiC(0001), with two interfaces", "formula": "Be8La32C120H24O68Si120", "method": "Quenched from the melt with the learned potential PET-MAD, and partly relaxed in r²SCAN with the channel's inner planes held. The barriers use this stack's line-up, HSE06 edges for the channel, and dielectric-dependent PBE0 edges for the vibrating glass. The channel is two mirrored halves, whose backs are capped with hydrogen and face each other across a gap.", "check_against_measurements": {"summary": "Barriers for holes were compared with 18 photoemission values from three groups, mostly of simple oxides on GaN. A change of insulator within one group's values was 0.63 eV off, against 1.03 eV for predicting no change, but among the metal oxides alone it was hardly better than predicting no change. Barriers for electrons failed the same check (1.6 eV off, no better than no change), and oxynitrides, the interface's own dipole and the other properties are unchecked.", "properties": {"barrier for holes": {"bar": "missed, with an error in a change of 0.63 eV, where 0.5 was allowed and predicting no change gives 1.03", "least_change_taken_as_resolved": "0.65 eV"}}, "failed": {"barrier for electrons": "an error in a change of 1.63 eV, against a bar of 0.50 and 1.60 for predicting no change"}}, "known_limit": "Against 12 measured cases on GaN and SiC, ten of this method's conduction edges were within about 0.8 eV, as often high as low. MgO's was about 3 eV too low, and that of an oxide of Al and Ti 1.5 eV too high. So a change in the barrier for electrons between insulators was no better than predicting none.", "caveats": ["By our own rule, a cell is partly crystallised if its cations' strongest Bragg peak is over half a perfect crystal's. Glassy ones have 0.15 to 0.4 of it, and some lie between.", "The hybrid's gaps of these glasses can miss those of real films by about 2 eV either way. Silica's is 9.9 eV against a measured 8.9 (Afanas'ev and Stesmans, 2000), and MgO's barriers on GaN are 2.3 eV for holes and 0.1 for electrons, against a measured 1.2 and 2.8 (Supardan and colleagues, 2019)."], "quench_ps": 14.1, "partly_crystallised": false, "strongest_bragg_peak_of_the_cations": 0.292, "barriers_ev": {"electrons": -0.119, "holes": 2.218}, "r2scan_gap_at_one_k_point_ev": 2.165, "largest_force_left_ev_angstrom": 0.076, "structure_from_learned_potential": {"lattice_angstrom": [[9.228, 5.328, 0.0], [-9.228, 5.328, 0.0], [0.0, 0.0, 46.594]], "sites_fractional": [["Si", 0.9971, 0.4987, 0.5896], ["Si", 0.1693, 0.835, 0.5906], ["Si", 0.9991, 0.0027, 0.5895], ["Si", 0.1657, 0.3346, 0.589], ["Si", 0.3359, 0.6698, 0.5863], ["Si", 0.3331, 0.1677, 0.5887], ["Si", 0.5016, 0.5029, 0.5906], ["Si", 0.6648, 0.8361, 0.5878], ["Si", 0.5031, 0.0017, 0.5849], ["Si", 0.6625, 0.327, 0.5871], ["Si", 0.8333, 0.6676, 0.5898], ["Si", 0.8328, 0.1672, 0.5846], ["C", 0.1647, 0.6665, 0.5757], ["C", 0.3336, 0.0006, 0.5752], ["C", 0.1663, 0.1678, 0.5754], ["C", 0.3344, 0.5004, 0.5754], ["C", 0.5007, 0.8348, 0.5727], ["C", 0.4994, 0.3354, 0.5754], ["C", 0.6671, 0.6687, 0.5759], ["C", 0.8332, 0.9993, 0.5742], ["C", 0.6664, 0.1667, 0.5721], ["C", 0.8309, 0.4988, 0.5758], ["C", 0.0017, 0.8349, 0.5764], ["C", 0.001, 0.3359, 0.5745], ["Si", 0.1657, 0.6667, 0.5346], ["Si", 0.3325, 0.9998, 0.5343], ["Si", 0.1664, 0.1667, 0.5346], ["Si", 0.3337, 0.4996, 0.5345], ["Si", 0.5003, 0.8334, 0.5331], ["Si", 0.4997, 0.3341, 0.5345], ["Si", 0.6666, 0.6667, 0.5348], ["Si", 0.8334, 0.9992, 0.5338], ["Si", 0.6664, 0.1668, 0.5327], ["Si", 0.8331, 0.5001, 0.5346], ["Si", 0.0004, 0.8337, 0.5351], ["Si", 0.0008, 0.3345, 0.534], ["C", 0.1667, 0.5, 0.5207], ["C", 0.3333, 0.8333, 0.5207], ["C", 0.1667, 1.0, 0.5207], ["C", 0.3333, 0.3333, 0.5207], ["C", 0.5, 0.6667, 0.5207], ["C", 0.5, 0.1667, 0.5207], ["C", 0.6667, 0.5, 0.5207], ["C", 0.8333, 0.8333, 0.5207], ["C", 0.6667, 1.0, 0.5207], ["C", 0.8333, 0.3333, 0.5207], ["C", 0.0, 0.6667, 0.5207], ["C", 0.0, 0.1667, 0.5207], ["Si", 0.1667, 0.5, 0.4801], ["Si", 0.3333, 0.8333, 0.4801], ["Si", 0.1667, 1.0, 0.4801], ["Si", 0.3333, 0.3333, 0.4801], ["Si", 0.5, 0.6667, 0.4801], ["Si", 0.5, 0.1667, 0.4801], ["Si", 0.6667, 0.5, 0.4801], ["Si", 0.8333, 0.8333, 0.4801], ["Si", 0.6667, 1.0, 0.4801], ["Si", 0.8333, 0.3333, 0.4801], ["Si", 0.0, 0.6667, 0.4801], ["Si", 0.0, 0.1667, 0.4801], ["C", 0.1667, 0.6667, 0.4665], ["C", 0.3333, 0.0, 0.4665], ["C", 0.1667, 0.1667, 0.4665], ["C", 0.3333, 0.5, 0.4665], ["C", 0.5, 0.8333, 0.4665], ["C", 0.5, 0.3333, 0.4665], ["C", 0.6667, 0.6667, 0.4665], ["C", 0.8333, 0.0, 0.4665], ["C", 0.6667, 0.1667, 0.4665], ["C", 0.8333, 0.5, 0.4665], ["C", 0.0, 0.8333, 0.4665], ["C", 0.0, 0.3333, 0.4665], ["Si", 0.1667, 0.6667, 0.426], ["Si", 0.3333, 0.0, 0.426], ["Si", 0.1667, 0.1667, 0.426], ["Si", 0.3333, 0.5, 0.426], ["Si", 0.5, 0.8333, 0.426], ["Si", 0.5, 0.3333, 0.426], ["Si", 0.6667, 0.6667, 0.426], ["Si", 0.8333, 0.0, 0.426], ["Si", 0.6667, 0.1667, 0.426], ["Si", 0.8333, 0.5, 0.426], ["Si", 0.0, 0.8333, 0.426], ["Si", 0.0, 0.3333, 0.426], ["C", 1.0, 0.5, 0.4126], ["C", 0.1667, 0.8333, 0.4126], ["C", 0.0, 0.0, 0.4126], ["C", 0.1667, 0.3333, 0.4126], ["C", 0.3333, 0.6667, 0.4126], ["C", 0.3333, 0.1667, 0.4126], ["C", 0.5, 0.5, 0.4126], ["C", 0.6667, 0.8333, 0.4126], ["C", 0.5, 1.0, 0.4126], ["C", 0.6667, 0.3333, 0.4126], ["C", 0.8333, 0.6667, 0.4126], ["C", 0.8333, 0.1667, 0.4126], ["Si", 1.0, 0.5, 0.372], ["Si", 0.1667, 0.8333, 0.372], ["Si", 0.0, 0.0, 0.372], ["Si", 0.1667, 0.3333, 0.372], ["Si", 0.3333, 0.6667, 0.372], ["Si", 0.3333, 0.1667, 0.372], ["Si", 0.5, 0.5, 0.372], ["Si", 0.6667, 0.8333, 0.372], ["Si", 0.5, 1.0, 0.372], ["Si", 0.6667, 0.3333, 0.372], ["Si", 0.8333, 0.6667, 0.372], ["Si", 0.8333, 0.1667, 0.372], ["C", 0.1667, 0.6667, 0.3585], ["C", 0.3333, 0.0, 0.3585], ["C", 0.1667, 0.1667, 0.3585], ["C", 0.3333, 0.5, 0.3585], ["C", 0.5, 0.8333, 0.3585], ["C", 0.5, 0.3333, 0.3585], ["C", 0.6667, 0.6667, 0.3585], ["C", 0.8333, 0.0, 0.3585], ["C", 0.6667, 0.1667, 0.3585], ["C", 0.8333, 0.5, 0.3585], ["C", 0.0, 0.8333, 0.3585], ["C", 0.0, 0.3333, 0.3585], ["H", 0.1667, 0.6667, 0.3355], ["H", 0.3333, 0.0, 0.3355], ["H", 0.1667, 0.1667, 0.3355], ["H", 0.3333, 0.5, 0.3355], ["H", 0.5, 0.8333, 0.3355], ["H", 0.5, 0.3333, 0.3355], ["H", 0.6667, 0.6667, 0.3355], ["H", 0.8333, 0.0, 0.3355], ["H", 0.6667, 0.1667, 0.3355], ["H", 0.8333, 0.5, 0.3355], ["H", 0.0, 0.8333, 0.3355], ["H", 0.0, 0.3333, 0.3355], ["Si", 0.0087, 0.5052, 0.0012], ["Si", 0.1728, 0.8337, 0.0022], ["Si", 0.9988, 0.0001, 0.9987], ["Si", 0.165, 0.3326, 0.9983], ["Si", 0.3373, 0.6697, 0.001], ["Si", 0.3245, 0.1616, 0.9997], ["Si", 0.4996, 0.4982, 0.9971], ["Si", 0.6674, 0.8391, 0.9978], ["Si", 0.5024, 0.0107, 0.0008], ["Si", 0.677, 0.3405, 0.9994], ["Si", 0.8412, 0.6698, 0.9992], ["Si", 0.8346, 0.1735, 0.001], ["C", 0.1724, 0.6686, 0.0154], ["C", 0.3339, 0.0028, 0.0146], ["C", 0.1631, 0.1672, 0.0131], ["C", 0.3353, 0.4999, 0.012], ["C", 0.5028, 0.8391, 0.0126], ["C", 0.5005, 0.3323, 0.0111], ["C", 0.6682, 0.6684, 0.0108], ["C", 0.8333, 0.002, 0.0125], ["C", 0.669, 0.1725, 0.0144], ["C", 0.84, 0.5047, 0.0136], ["C", 0.0041, 0.8365, 0.0131], ["C", 0.0038, 0.3369, 0.0139], ["Si", 0.1675, 0.6667, 0.055], ["Si", 0.3335, 0.0008, 0.0546], ["Si", 0.1656, 0.1667, 0.0537], ["Si", 0.3337, 0.4995, 0.0534], ["Si", 0.5009, 0.8345, 0.0538], ["Si", 0.5, 0.3333, 0.053], ["Si", 0.6666, 0.6669, 0.0529], ["Si", 0.8332, 0.9999, 0.0535], ["Si", 0.667, 0.1679, 0.0544], ["Si", 0.8343, 0.5007, 0.0541], ["Si", 0.0004, 0.834, 0.0539], ["Si", 0.001, 0.3339, 0.0541], ["C", 0.1667, 0.5, 0.0674], ["C", 0.3333, 0.8333, 0.0674], ["C", 0.1667, 1.0, 0.0674], ["C", 0.3333, 0.3333, 0.0674], ["C", 0.5, 0.6667, 0.0674], ["C", 0.5, 0.1667, 0.0674], ["C", 0.6667, 0.5, 0.0674], ["C", 0.8333, 0.8333, 0.0674], ["C", 0.6667, 1.0, 0.0674], ["C", 0.8333, 0.3333, 0.0674], ["C", 0.0, 0.6667, 0.0674], ["C", 0.0, 0.1667, 0.0674], ["Si", 0.1667, 0.5, 0.1081], ["Si", 0.3333, 0.8333, 0.1081], ["Si", 0.1667, 1.0, 0.1081], ["Si", 0.3333, 0.3333, 0.1081], ["Si", 0.5, 0.6667, 0.1081], ["Si", 0.5, 0.1667, 0.1081], ["Si", 0.6667, 0.5, 0.1081], ["Si", 0.8333, 0.8333, 0.1081], ["Si", 0.6667, 1.0, 0.1081], ["Si", 0.8333, 0.3333, 0.1081], ["Si", 0.0, 0.6667, 0.1081], ["Si", 0.0, 0.1667, 0.1081], ["C", 0.1667, 0.6667, 0.1216], ["C", 0.3333, 0.0, 0.1216], ["C", 0.1667, 0.1667, 0.1216], ["C", 0.3333, 0.5, 0.1216], ["C", 0.5, 0.8333, 0.1216], ["C", 0.5, 0.3333, 0.1216], ["C", 0.6667, 0.6667, 0.1216], ["C", 0.8333, 0.0, 0.1216], ["C", 0.6667, 0.1667, 0.1216], ["C", 0.8333, 0.5, 0.1216], ["C", 0.0, 0.8333, 0.1216], ["C", 0.0, 0.3333, 0.1216], ["Si", 0.1667, 0.6667, 0.1621], ["Si", 0.3333, 0.0, 0.1621], ["Si", 0.1667, 0.1667, 0.1621], ["Si", 0.3333, 0.5, 0.1621], ["Si", 0.5, 0.8333, 0.1621], ["Si", 0.5, 0.3333, 0.1621], ["Si", 0.6667, 0.6667, 0.1621], ["Si", 0.8333, 0.0, 0.1621], ["Si", 0.6667, 0.1667, 0.1621], ["Si", 0.8333, 0.5, 0.1621], ["Si", 0.0, 0.8333, 0.1621], ["Si", 0.0, 0.3333, 0.1621], ["C", 1.0, 0.5, 0.1755], ["C", 0.1667, 0.8333, 0.1755], ["C", 0.0, 0.0, 0.1755], ["C", 0.1667, 0.3333, 0.1755], ["C", 0.3333, 0.6667, 0.1755], ["C", 0.3333, 0.1667, 0.1755], ["C", 0.5, 0.5, 0.1755], ["C", 0.6667, 0.8333, 0.1755], ["C", 0.5, 1.0, 0.1755], ["C", 0.6667, 0.3333, 0.1755], ["C", 0.8333, 0.6667, 0.1755], ["C", 0.8333, 0.1667, 0.1755], ["Si", 1.0, 0.5, 0.2162], ["Si", 0.1667, 0.8333, 0.2162], ["Si", 0.0, 0.0, 0.2162], ["Si", 0.1667, 0.3333, 0.2162], ["Si", 0.3333, 0.6667, 0.2162], ["Si", 0.3333, 0.1667, 0.2162], ["Si", 0.5, 0.5, 0.2162], ["Si", 0.6667, 0.8333, 0.2162], ["Si", 0.5, 1.0, 0.2162], ["Si", 0.6667, 0.3333, 0.2162], ["Si", 0.8333, 0.6667, 0.2162], ["Si", 0.8333, 0.1667, 0.2162], ["C", 0.1667, 0.6667, 0.2297], ["C", 0.3333, 0.0, 0.2297], ["C", 0.1667, 0.1667, 0.2297], ["C", 0.3333, 0.5, 0.2297], ["C", 0.5, 0.8333, 0.2297], ["C", 0.5, 0.3333, 0.2297], ["C", 0.6667, 0.6667, 0.2297], ["C", 0.8333, 0.0, 0.2297], ["C", 0.6667, 0.1667, 0.2297], ["C", 0.8333, 0.5, 0.2297], ["C", 0.0, 0.8333, 0.2297], ["C", 0.0, 0.3333, 0.2297], ["H", 0.1667, 0.6667, 0.2527], ["H", 0.3333, 0.0, 0.2527], ["H", 0.1667, 0.1667, 0.2527], ["H", 0.3333, 0.5, 0.2527], ["H", 0.5, 0.8333, 0.2527], ["H", 0.5, 0.3333, 0.2527], ["H", 0.6667, 0.6667, 0.2527], ["H", 0.8333, 0.0, 0.2527], ["H", 0.6667, 0.1667, 0.2527], ["H", 0.8333, 0.5, 0.2527], ["H", 0.0, 0.8333, 0.2527], ["H", 0.0, 0.3333, 0.2527], ["La", 0.6774, 0.1796, 0.7191], ["O", 0.0267, 0.0194, 0.8939], ["O", 0.1948, 0.2096, 0.7493], ["La", 0.626, 0.7172, 0.6656], ["O", 0.6218, 0.5499, 0.8262], ["O", 0.9902, 0.01, 0.6246], ["O", 0.8075, 0.5007, 0.7719], ["O", 0.9904, 0.9916, 0.9632], ["O", 0.4475, 0.4837, 0.7601], ["O", 0.2692, 0.355, 0.8613], ["La", 0.7141, 0.671, 0.7829], ["La", 0.2431, 0.4564, 0.7285], ["O", 0.7099, 0.1756, 0.6671], ["O", 0.5341, 0.7491, 0.7954], ["La", 0.0923, 0.1142, 0.8008], ["O", 0.147, 0.9462, 0.8264], ["Be", 0.6826, 0.1597, 0.6333], ["La", 0.3273, 0.3304, 0.6587], ["O", 0.3364, 0.1674, 0.6237], ["O", 0.2981, 0.1395, 0.9649], ["O", 0.8924, 0.2012, 0.738], ["O", 0.8761, 0.4426, 0.8693], ["La", 0.5329, 0.1947, 0.7991], ["O", 0.2389, 0.605, 0.842], ["La", 0.9469, 0.1679, 0.6584], ["La", 0.2812, 0.0663, 0.7276], ["O", 0.3355, 0.0284, 0.9037], ["O", 0.0397, 0.529, 0.9662], ["O", 0.1926, 0.6755, 0.9206], ["La", 0.4947, 0.2346, 0.9376], ["O", 0.4502, 0.5144, 0.6925], ["O", 0.0998, 0.3384, 0.805], ["La", 0.9169, 0.9997, 0.7334], ["O", 0.52, 0.7126, 0.9035], ["O", 0.6861, 0.0969, 0.9117], ["La", 0.6051, 0.4726, 0.7209], ["O", 0.3778, 0.7101, 0.7188], ["O", 0.3525, 0.9106, 0.8061], ["La", 0.924, 0.3581, 0.779], ["O", 0.4343, 0.9783, 0.7104], ["Be", 0.9111, 0.9755, 0.8695], ["O", 0.6517, 0.2887, 0.6218], ["La", 0.999, 0.8469, 0.6594], ["O", 0.904, 0.6922, 0.907], ["La", 0.4808, 0.8881, 0.9299], ["La", 0.7731, 0.5913, 0.8647], ["La", 0.4053, 0.8183, 0.7649], ["O", 0.119, 0.5523, 0.7552], ["O", 0.8572, 0.9436, 0.7832], ["La", 0.0477, 0.3659, 0.8553], ["O", 0.6353, 0.4124, 0.9001], ["O", 0.6019, 0.0549, 0.7686], ["Be", 0.495, 0.8453, 0.6329], ["O", 0.3291, 0.6729, 0.9652], ["O", 0.8568, 0.6724, 0.9641], ["La", 0.1873, 0.6057, 0.6579], ["O", 0.1799, 0.8407, 0.626], ["O", 0.6602, 0.8435, 0.9619], ["O", 0.9919, 0.4964, 0.6252], ["O", 0.5073, 0.2754, 0.685], ["La", 0.3776, 0.5022, 0.8193], ["Be", 0.2095, 0.9115, 0.799], ["La", 0.7828, 0.4523, 0.6588], ["O", 0.7543, 0.2166, 0.8219], ["La", 0.9007, 0.48, 0.9249], ["O", 0.4599, 0.1436, 0.8469], ["O", 0.8071, 0.4256, 0.7105], ["O", 0.8427, 0.9503, 0.6852], ["O", 0.7658, 0.6318, 0.6815], ["O", 0.4535, 0.8323, 0.6665], ["Be", 0.3723, 0.3132, 0.7666], ["O", 0.1676, 0.8989, 0.7663], ["Be", 0.1821, 0.6767, 0.955], ["O", 0.8181, 0.1662, 0.6193], ["Be", 0.4237, 0.8369, 0.699], ["O", 0.8167, 0.7423, 0.7377], ["O", 0.525, 0.004, 0.6209], ["La", 0.2682, 0.4917, 0.9266], ["O", 0.5033, 0.5059, 0.626], ["La", 0.0996, 0.8983, 0.9302], ["O", 0.3584, 0.6964, 0.6209], ["O", 0.9463, 0.0857, 0.8445], ["Be", 0.6091, 0.8132, 0.8778], ["La", 0.2561, 0.1376, 0.8658], ["O", 0.5019, 0.0345, 0.9662], ["O", 0.1365, 0.3833, 0.6823], ["La", 0.6882, 0.672, 0.9335], ["La", 0.9175, 0.1264, 0.9315], ["O", 0.158, 0.3275, 0.963], ["O", 0.3485, 0.2688, 0.7999], ["O", 0.4947, 0.4915, 0.9609], ["O", 0.0376, 0.3532, 0.9074], ["La", 0.9827, 0.6476, 0.7333], ["O", 0.7599, 0.8321, 0.8701], ["O", 0.8323, 0.6658, 0.6249], ["O", 0.4761, 0.2509, 0.7508], ["O", 0.0897, 0.7157, 0.686], ["La", 0.7074, 0.9748, 0.8176], ["La", 0.6624, 0.2037, 0.8718], ["O", 0.6422, 0.8417, 0.6228], ["O", 0.552, 0.9034, 0.8607], ["O", 0.187, 0.8186, 0.9673], ["O", 0.8353, 0.192, 0.9668], ["La", 0.308, 0.8291, 0.8531], ["La", 0.4025, 0.052, 0.6592], ["O", 0.16, 0.3365, 0.6241], ["O", 0.6985, 0.3572, 0.9643], ["O", 0.1851, 0.0671, 0.6824]]}, "structure_after_r2scan": {"lattice_angstrom": [[9.228, 5.328, 0.0], [-9.228, 5.328, 0.0], [0.0, 0.0, 46.594]], "sites_fractional": [["Si", 0.997, 0.497, 0.5892], ["Si", 0.1678, 0.8318, 0.5904], ["Si", 0.998, 0.999, 0.5896], ["Si", 0.164, 0.3328, 0.5891], ["Si", 0.3344, 0.667, 0.5859], ["Si", 0.3327, 0.1636, 0.5886], ["Si", 0.4966, 0.4972, 0.59], ["Si", 0.6636, 0.8334, 0.5876], ["Si", 0.5016, 0.9985, 0.5851], ["Si", 0.6626, 0.3256, 0.5878], ["Si", 0.8287, 0.6625, 0.5896], ["Si", 0.8319, 0.1656, 0.5851], ["C", 0.1642, 0.6647, 0.5754], ["C", 0.3324, 0.9975, 0.575], ["C", 0.1656, 0.1654, 0.5758], ["C", 0.3319, 0.4977, 0.575], ["C", 0.4998, 0.8327, 0.5727], ["C", 0.4986, 0.3319, 0.5755], ["C", 0.6638, 0.665, 0.5758], ["C", 0.8327, 0.9978, 0.5745], ["C", 0.6653, 0.1647, 0.5725], ["C", 0.8301, 0.4966, 0.5758], ["C", 0.9991, 0.8312, 0.5766], ["C", 0.9995, 0.3333, 0.5745], ["Si", 0.1655, 0.6663, 0.5345], ["Si", 0.3325, 0.9992, 0.5342], ["Si", 0.1664, 0.1664, 0.5348], ["Si", 0.3331, 0.499, 0.5344], ["Si", 0.5002, 0.8332, 0.5331], ["Si", 0.4998, 0.3334, 0.5346], ["Si", 0.6659, 0.6661, 0.5347], ["Si", 0.8334, 0.999, 0.534], ["Si", 0.6662, 0.1665, 0.533], ["Si", 0.8327, 0.4993, 0.5347], ["Si", 1.0, 0.8329, 0.5351], ["Si", 0.0005, 0.3339, 0.5341], ["C", 0.1667, 0.5, 0.5207], ["C", 0.3333, 0.8333, 0.5207], ["C", 0.1667, 1.0, 0.5207], ["C", 0.3333, 0.3333, 0.5207], ["C", 0.5, 0.6667, 0.5207], ["C", 0.5, 0.1667, 0.5207], ["C", 0.6667, 0.5, 0.5207], ["C", 0.8333, 0.8333, 0.5207], ["C", 0.6667, 1.0, 0.5207], ["C", 0.8333, 0.3333, 0.5207], ["C", 0.0, 0.6667, 0.5207], ["C", 0.0, 0.1667, 0.5207], ["Si", 0.1667, 0.5, 0.4801], ["Si", 0.3333, 0.8333, 0.4801], ["Si", 0.1667, 1.0, 0.4801], ["Si", 0.3333, 0.3333, 0.4801], ["Si", 0.5, 0.6667, 0.4801], ["Si", 0.5, 0.1667, 0.4801], ["Si", 0.6667, 0.5, 0.4801], ["Si", 0.8333, 0.8333, 0.4801], ["Si", 0.6667, 1.0, 0.4801], ["Si", 0.8333, 0.3333, 0.4801], ["Si", 0.0, 0.6667, 0.4801], ["Si", 0.0, 0.1667, 0.4801], ["C", 0.1667, 0.6667, 0.4665], ["C", 0.3333, 0.0, 0.4665], ["C", 0.1667, 0.1667, 0.4665], ["C", 0.3333, 0.5, 0.4665], ["C", 0.5, 0.8333, 0.4665], ["C", 0.5, 0.3333, 0.4665], ["C", 0.6667, 0.6667, 0.4665], ["C", 0.8333, 0.0, 0.4665], ["C", 0.6667, 0.1667, 0.4665], ["C", 0.8333, 0.5, 0.4665], ["C", 0.0, 0.8333, 0.4665], ["C", 0.0, 0.3333, 0.4665], ["Si", 0.1667, 0.6667, 0.426], ["Si", 0.3333, 0.0, 0.426], ["Si", 0.1667, 0.1667, 0.426], ["Si", 0.3333, 0.5, 0.426], ["Si", 0.5, 0.8333, 0.426], ["Si", 0.5, 0.3333, 0.426], ["Si", 0.6667, 0.6667, 0.426], ["Si", 0.8333, 0.0, 0.426], ["Si", 0.6667, 0.1667, 0.426], ["Si", 0.8333, 0.5, 0.426], ["Si", 0.0, 0.8333, 0.426], ["Si", 0.0, 0.3333, 0.426], ["C", 1.0, 0.5, 0.4126], ["C", 0.1667, 0.8333, 0.4126], ["C", 0.0, 0.0, 0.4126], ["C", 0.1667, 0.3333, 0.4126], ["C", 0.3333, 0.6667, 0.4126], ["C", 0.3333, 0.1667, 0.4126], ["C", 0.5, 0.5, 0.4126], ["C", 0.6667, 0.8333, 0.4126], ["C", 0.5, 1.0, 0.4126], ["C", 0.6667, 0.3333, 0.4126], ["C", 0.8333, 0.6667, 0.4126], ["C", 0.8333, 0.1667, 0.4126], ["Si", 1.0, 0.5, 0.372], ["Si", 0.1667, 0.8333, 0.372], ["Si", 0.0, 0.0, 0.372], ["Si", 0.1667, 0.3333, 0.372], ["Si", 0.3333, 0.6667, 0.372], ["Si", 0.3333, 0.1667, 0.372], ["Si", 0.5, 0.5, 0.372], ["Si", 0.6667, 0.8333, 0.372], ["Si", 0.5, 1.0, 0.372], ["Si", 0.6667, 0.3333, 0.372], ["Si", 0.8333, 0.6667, 0.372], ["Si", 0.8333, 0.1667, 0.372], ["C", 0.1667, 0.6667, 0.3585], ["C", 0.3333, 0.0, 0.3585], ["C", 0.1667, 0.1667, 0.3585], ["C", 0.3333, 0.5, 0.3585], ["C", 0.5, 0.8333, 0.3585], ["C", 0.5, 0.3333, 0.3585], ["C", 0.6667, 0.6667, 0.3585], ["C", 0.8333, 0.0, 0.3585], ["C", 0.6667, 0.1667, 0.3585], ["C", 0.8333, 0.5, 0.3585], ["C", 0.0, 0.8333, 0.3585], ["C", 0.0, 0.3333, 0.3585], ["H", 0.1667, 0.6667, 0.3355], ["H", 0.3333, 0.0, 0.3355], ["H", 0.1667, 0.1667, 0.3355], ["H", 0.3333, 0.5, 0.3355], ["H", 0.5, 0.8333, 0.3355], ["H", 0.5, 0.3333, 0.3355], ["H", 0.6667, 0.6667, 0.3355], ["H", 0.8333, 0.0, 0.3355], ["H", 0.6667, 0.1667, 0.3355], ["H", 0.8333, 0.5, 0.3355], ["H", 0.0, 0.8333, 0.3355], ["H", 0.0, 0.3333, 0.3355], ["Si", 0.0052, 0.5028, 0.0015], ["Si", 0.172, 0.8321, 0.002], ["Si", 1.0, 0.9989, 0.999], ["Si", 0.1628, 0.3299, 0.9992], ["Si", 0.3344, 0.6661, 0.0012], ["Si", 0.3254, 0.1618, 0.0003], ["Si", 0.4943, 0.4946, 0.9983], ["Si", 0.6669, 0.8374, 0.9975], ["Si", 0.5003, 0.0054, 0.0006], ["Si", 0.6712, 0.3385, 0.9994], ["Si", 0.8405, 0.6696, 0.9998], ["Si", 0.8335, 0.1746, 0.0005], ["C", 0.1699, 0.6666, 0.0153], ["C", 0.3335, 0.0009, 0.0145], ["C", 0.163, 0.1657, 0.0136], ["C", 0.3322, 0.4979, 0.0129], ["C", 0.5015, 0.8358, 0.0126], ["C", 0.4988, 0.3317, 0.0122], ["C", 0.6665, 0.6668, 0.0108], ["C", 0.8331, 0.0023, 0.0119], ["C", 0.6667, 0.1705, 0.0139], ["C", 0.8367, 0.5024, 0.0135], ["C", 0.004, 0.8355, 0.0135], ["C", 0.0016, 0.3354, 0.0142], ["Si", 0.1671, 0.6664, 0.0549], ["Si", 0.3333, 0.0002, 0.0544], ["Si", 0.1655, 0.1662, 0.0539], ["Si", 0.3329, 0.4991, 0.0537], ["Si", 0.5006, 0.8339, 0.0537], ["Si", 0.4997, 0.3329, 0.0534], ["Si", 0.6663, 0.6666, 0.0529], ["Si", 0.8331, 0.0002, 0.0532], ["Si", 0.6665, 0.1675, 0.0541], ["Si", 0.8338, 0.5001, 0.054], ["Si", 0.0008, 0.834, 0.054], ["Si", 0.0005, 0.3336, 0.0542], ["C", 0.1667, 0.5, 0.0674], ["C", 0.3333, 0.8333, 0.0674], ["C", 0.1667, 1.0, 0.0674], ["C", 0.3333, 0.3333, 0.0674], ["C", 0.5, 0.6667, 0.0674], ["C", 0.5, 0.1667, 0.0674], ["C", 0.6667, 0.5, 0.0674], ["C", 0.8333, 0.8333, 0.0674], ["C", 0.6667, 1.0, 0.0674], ["C", 0.8333, 0.3333, 0.0674], ["C", 0.0, 0.6667, 0.0674], ["C", 0.0, 0.1667, 0.0674], ["Si", 0.1667, 0.5, 0.1081], ["Si", 0.3333, 0.8333, 0.1081], ["Si", 0.1667, 1.0, 0.1081], ["Si", 0.3333, 0.3333, 0.1081], ["Si", 0.5, 0.6667, 0.1081], ["Si", 0.5, 0.1667, 0.1081], ["Si", 0.6667, 0.5, 0.1081], ["Si", 0.8333, 0.8333, 0.1081], ["Si", 0.6667, 1.0, 0.1081], ["Si", 0.8333, 0.3333, 0.1081], ["Si", 0.0, 0.6667, 0.1081], ["Si", 0.0, 0.1667, 0.1081], ["C", 0.1667, 0.6667, 0.1216], ["C", 0.3333, 0.0, 0.1216], ["C", 0.1667, 0.1667, 0.1216], ["C", 0.3333, 0.5, 0.1216], ["C", 0.5, 0.8333, 0.1216], ["C", 0.5, 0.3333, 0.1216], ["C", 0.6667, 0.6667, 0.1216], ["C", 0.8333, 0.0, 0.1216], ["C", 0.6667, 0.1667, 0.1216], ["C", 0.8333, 0.5, 0.1216], ["C", 0.0, 0.8333, 0.1216], ["C", 0.0, 0.3333, 0.1216], ["Si", 0.1667, 0.6667, 0.1621], ["Si", 0.3333, 0.0, 0.1621], ["Si", 0.1667, 0.1667, 0.1621], ["Si", 0.3333, 0.5, 0.1621], ["Si", 0.5, 0.8333, 0.1621], ["Si", 0.5, 0.3333, 0.1621], ["Si", 0.6667, 0.6667, 0.1621], ["Si", 0.8333, 0.0, 0.1621], ["Si", 0.6667, 0.1667, 0.1621], ["Si", 0.8333, 0.5, 0.1621], ["Si", 0.0, 0.8333, 0.1621], ["Si", 0.0, 0.3333, 0.1621], ["C", 1.0, 0.5, 0.1755], ["C", 0.1667, 0.8333, 0.1755], ["C", 0.0, 0.0, 0.1755], ["C", 0.1667, 0.3333, 0.1755], ["C", 0.3333, 0.6667, 0.1755], ["C", 0.3333, 0.1667, 0.1755], ["C", 0.5, 0.5, 0.1755], ["C", 0.6667, 0.8333, 0.1755], ["C", 0.5, 1.0, 0.1755], ["C", 0.6667, 0.3333, 0.1755], ["C", 0.8333, 0.6667, 0.1755], ["C", 0.8333, 0.1667, 0.1755], ["Si", 1.0, 0.5, 0.2162], ["Si", 0.1667, 0.8333, 0.2162], ["Si", 0.0, 0.0, 0.2162], ["Si", 0.1667, 0.3333, 0.2162], ["Si", 0.3333, 0.6667, 0.2162], ["Si", 0.3333, 0.1667, 0.2162], ["Si", 0.5, 0.5, 0.2162], ["Si", 0.6667, 0.8333, 0.2162], ["Si", 0.5, 1.0, 0.2162], ["Si", 0.6667, 0.3333, 0.2162], ["Si", 0.8333, 0.6667, 0.2162], ["Si", 0.8333, 0.1667, 0.2162], ["C", 0.1667, 0.6667, 0.2297], ["C", 0.3333, 0.0, 0.2297], ["C", 0.1667, 0.1667, 0.2297], ["C", 0.3333, 0.5, 0.2297], ["C", 0.5, 0.8333, 0.2297], ["C", 0.5, 0.3333, 0.2297], ["C", 0.6667, 0.6667, 0.2297], ["C", 0.8333, 0.0, 0.2297], ["C", 0.6667, 0.1667, 0.2297], ["C", 0.8333, 0.5, 0.2297], ["C", 0.0, 0.8333, 0.2297], ["C", 0.0, 0.3333, 0.2297], ["H", 0.1667, 0.6667, 0.2527], ["H", 0.3333, 0.0, 0.2527], ["H", 0.1667, 0.1667, 0.2527], ["H", 0.3333, 0.5, 0.2527], ["H", 0.5, 0.8333, 0.2527], ["H", 0.5, 0.3333, 0.2527], ["H", 0.6667, 0.6667, 0.2527], ["H", 0.8333, 0.0, 0.2527], ["H", 0.6667, 0.1667, 0.2527], ["H", 0.8333, 0.5, 0.2527], ["H", 0.0, 0.8333, 0.2527], ["H", 0.0, 0.3333, 0.2527], ["La", 0.6571, 0.1452, 0.7194], ["O", 0.9933, 0.9813, 0.8952], ["O", 0.1881, 0.1931, 0.7494], ["La", 0.6117, 0.6813, 0.6614], ["O", 0.5956, 0.5051, 0.8272], ["O", 0.9897, 0.0008, 0.625], ["O", 0.8246, 0.4998, 0.7766], ["O", 0.9935, 0.9877, 0.9635], ["O", 0.4266, 0.4607, 0.7616], ["O", 0.25, 0.3206, 0.8637], ["La", 0.7001, 0.6353, 0.7852], ["La", 0.212, 0.4164, 0.7284], ["O", 0.6949, 0.1581, 0.6676], ["O", 0.5117, 0.7146, 0.7998], ["La", 0.0688, 0.0823, 0.799], ["O", 0.1126, 0.9075, 0.8249], ["Be", 0.6756, 0.1535, 0.6332], ["La", 0.3091, 0.3014, 0.6578], ["O", 0.3375, 0.1565, 0.6238], ["O", 0.3031, 0.1438, 0.9657], ["O", 0.8695, 0.1582, 0.7391], ["O", 0.856, 0.4062, 0.8693], ["La", 0.4939, 0.1387, 0.7985], ["O", 0.2179, 0.5696, 0.8439], ["La", 0.9228, 0.1292, 0.6586], ["La", 0.2719, 0.0478, 0.7277], ["O", 0.307, 0.9987, 0.9038], ["O", 0.0311, 0.5234, 0.9663], ["O", 0.1877, 0.6623, 0.9207], ["La", 0.4817, 0.2015, 0.9365], ["O", 0.4274, 0.489, 0.6899], ["O", 0.0743, 0.3062, 0.8054], ["La", 0.8912, 0.9529, 0.7335], ["O", 0.5109, 0.6876, 0.9053], ["O", 0.67, 0.0913, 0.9128], ["La", 0.5794, 0.4461, 0.7201], ["O", 0.3433, 0.6724, 0.7171], ["O", 0.3034, 0.8595, 0.8009], ["La", 0.9, 0.3266, 0.7798], ["O", 0.4105, 0.9433, 0.71], ["Be", 0.8878, 0.944, 0.8694], ["O", 0.6553, 0.2899, 0.6227], ["La", 0.9892, 0.8183, 0.658], ["O", 0.8764, 0.65, 0.908], ["La", 0.4628, 0.8643, 0.929], ["La", 0.7507, 0.5528, 0.8656], ["La", 0.3899, 0.7694, 0.7649], ["O", 0.0984, 0.5184, 0.7554], ["O", 0.8286, 0.9039, 0.7843], ["La", 0.0292, 0.3346, 0.8565], ["O", 0.6055, 0.3677, 0.8977], ["O", 0.567, 0.0096, 0.767], ["Be", 0.4939, 0.8364, 0.6329], ["O", 0.3227, 0.6636, 0.9654], ["O", 0.8589, 0.6774, 0.9648], ["La", 0.1878, 0.5712, 0.6573], ["O", 0.1781, 0.8374, 0.626], ["O", 0.6629, 0.841, 0.9613], ["O", 0.9958, 0.4962, 0.6247], ["O", 0.4665, 0.2319, 0.6891], ["La", 0.3575, 0.4672, 0.8206], ["Be", 0.1628, 0.8681, 0.7962], ["La", 0.8007, 0.4377, 0.6613], ["O", 0.7208, 0.173, 0.8213], ["La", 0.8801, 0.4352, 0.9263], ["O", 0.4187, 0.08, 0.8458], ["O", 0.7796, 0.3922, 0.7159], ["O", 0.8267, 0.9131, 0.6851], ["O", 0.7431, 0.5929, 0.6813], ["O", 0.4498, 0.8123, 0.6666], ["Be", 0.3541, 0.2891, 0.7675], ["O", 0.1139, 0.8776, 0.7647], ["Be", 0.1753, 0.6657, 0.955], ["O", 0.8162, 0.1655, 0.62], ["Be", 0.4058, 0.8056, 0.6984], ["O", 0.7814, 0.6976, 0.7383], ["O", 0.5233, 0.9982, 0.6212], ["La", 0.2574, 0.473, 0.9275], ["O", 0.4881, 0.4915, 0.6254], ["La", 0.0727, 0.8614, 0.9302], ["O", 0.3569, 0.6914, 0.6206], ["O", 0.9356, 0.0587, 0.8449], ["Be", 0.5855, 0.7816, 0.8784], ["La", 0.2238, 0.0993, 0.8652], ["O", 0.4979, 0.0175, 0.9657], ["O", 0.1093, 0.3391, 0.6824], ["La", 0.6732, 0.6457, 0.9362], ["La", 0.8988, 0.0988, 0.9333], ["O", 0.153, 0.3213, 0.9641], ["O", 0.3238, 0.2346, 0.8007], ["O", 0.48, 0.4843, 0.9625], ["O", 0.0229, 0.3269, 0.9088], ["La", 0.9667, 0.62, 0.7348], ["O", 0.7334, 0.8063, 0.8665], ["O", 0.8185, 0.6544, 0.6248], ["O", 0.4649, 0.2316, 0.7529], ["O", 0.042, 0.6419, 0.6824], ["La", 0.6902, 0.9357, 0.8206], ["La", 0.6329, 0.1717, 0.8708], ["O", 0.643, 0.839, 0.6229], ["O", 0.5232, 0.8737, 0.8642], ["O", 0.1858, 0.8133, 0.967], ["O", 0.836, 0.1999, 0.9661], ["La", 0.2816, 0.7985, 0.8513], ["La", 0.389, 0.0262, 0.6592], ["O", 0.1589, 0.3373, 0.6243], ["O", 0.6834, 0.3547, 0.964], ["O", 0.1629, 0.0243, 0.6835]]}, "definitions": "The barrier for holes is the channel's valence edge less the insulator's, and that for electrons is the insulator's conduction edge less the channel's. By our own rule, the glass's valence edge passes over one filled level for every 20 anions, which in oxides usually puts it 0.2 to 0.7 eV under the highest, and with nitrogen can put it further. Its conduction edge passes over up to as many empty levels that are spread over fewer than ten atoms.", "run_times": ["r²SCAN and HSE06 on the channel's crystal (8 atoms): 8 s on 16 vCPUs (Intel Xeon).", "melt, quench and vibrations of the glass with PET-MAD, 6 runs (96 atoms): 1,559 to 2,398 s each on 4 vCPUs (AMD EPYC).", "r²SCAN relaxation of the glass in the DFT code, 6 runs (96 atoms): 263 to 1,312 s each on 16 vCPUs (Intel Xeon).", "levels of the glass in the DFT code, once with HSE06 and twice with dielectric-dependent PBE0, 6 runs (96 atoms): 370 to 572 s each on 16 vCPUs (Intel Xeon).", "melt and quench of the insulator on the channel with PET-MAD, 10 runs (276 atoms): 1,299 to 2,376 s each on 16 vCPUs (AMD EPYC).", "r²SCAN relaxation of the stack in the DFT code, 10 runs (372 atoms): 237 to 580 s each on 16 vCPUs (Intel Xeon)."]}